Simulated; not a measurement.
{"formula": "OsO2", "space_group": "P4_2/mnm", "property": "a structure, formation energy and energy above competing phases from up to four learned potentials", "method": {"name": "a look by learned potentials, starting from the crystal as relaxed in r²SCAN", "program": "UPET 0.3.1; MACE 0.3.16; ASE 3.30", "run_in": "the learned potential PET-MAD", "as_run": ["Learned potentials relaxed the crystal again, with its symmetry kept, so the structure and all values here come from their relaxations and not from DFT's. They give no moments and no gap. This is PET-MAD's structure."], "in_general": "Up to four learned potentials, and not DFT, relax the crystal, its elements and its likeliest competing phases: PET-MAD 1.6 and PET-OMATPES, which learned r²SCAN, and PET-OMat and MACE-MPA-0, which learned PBE. The first that suits it gives the values. None has dispersion or tells magnetic orders apart. For nine in ten dense, nonmagnetic crystals, volume was within 1% of r²SCAN's, and energy above competing phases within 25 meV per atom. ASE relaxes each structure, and our own scripts compare their energies. A gas is taken as a solid, with a fixed correction to r²SCAN's gas in the potentials that learned that functional."}, "notes": ["potential | learned from | space group | volume (Å³ per atom) | formation energy (eV per atom) | height above the lowest mixture (meV per atom) | height above the formula's lowest other listed structure (meV per atom)", "Fixed settings of the potentials' relaxations of a crystal and its competing phases, unless a run says otherwise: BFGS moves the atoms and the cell together, in steps of up to 0.15 Å, until the forces are under 0.003 eV/Å or ten energies in a row lie within 0.04 meV per atom. It stops after 300 steps, or fewer in a cell of over 20 atoms, and has then settled only if its energy moved by under 2 meV per atom in the last fifth of those steps."], "values": {"volume_in_a_learned_potential_at_its_own_relaxed_structure_in_Å³_per_atom": 10.63, "formation_energy_in_a_learned_potential_at_its_own_relaxed_structures_in_eV_per_atom": -1.064, "energy_above_competing_phases_in_a_learned_potential_at_its_own_relaxed_structures_in_meV_per_atom": -33}, "structure": {"cell": {"a": 4.466, "c": 3.193}, "sites": [["Os", "2a", 0, 0, 0], ["O", "4f", 0.3081, 0.3081, 0]], "relaxed_in": "r²SCAN", "starting_structure": "a measured one from the Crystallography Open Database"}, "notes_on_the_results": {"notes": ["Learned potentials relaxed the crystal again, with its symmetry kept, so the structure and all values here come from their relaxations and not from DFT's. They give no moments and no gap. This is PET-MAD's structure.", "Relaxed OsO₂: space group P4_2/mnm, 6 atoms in the primitive cell, 10.63 Å³ per atom, 11.57 g/cm³", "{\"group\": \"P4_2/mnm\", \"cell\": {\"a\": 4.485, \"c\": 3.171}, \"sites\": [[\"Os\", \"2a\", 0, 0, 0], [\"O\", \"4f\", 0.3081, 0.3081, 0]]}", "Neighbours: Os has 6 O (2 at 1.95 and 4 at 2.00 Å) [OsO₆ octahedron, angles 75 to 105°]. O has 3 Os (1 at 1.95 and 2 at 2.00 Å). The shortest Os–Os distance is 3.17 Å.", "PET-MAD | r²SCAN | P4_2/mnm | 10.63 | −1.064 | −33 | 4", "PET-OMATPES | r²SCAN | P4_2/mnm | 10.74 | −0.980 | −69 | −8", "PET-OMat | PBE | P4_2/mnm | 10.95 | −0.876 | 7 | −8", "MACE-MPA-0 | PBE | P4_2/mnm | 10.87 | −0.821 | 3 | −5", "Each potential's energies are on its own scale. It relaxed the elements too, and the listed phases that were likeliest to compete: one compound of another formula and 2 other structures of this formula. In PET-MAD the energy above these competing phases is −33 meV per atom, which is the height above the mixture. The crystal lies within 5 meV per atom of the lowest other listed structure in that potential, which counts as a tie.", "In each potential, the lowest mixture is 93% Os₂O₅ (from OQMD, space group C2/c) and 7% elemental Os (space group P6_3/mmc), by atoms. In each potential, the formula's lowest other listed structure is OsO₂ (structure by analogy, space group P2_1/c).", "Relaxing the crystal took 9 steps in PET-MAD, 7 steps in PET-OMATPES (from PET-MAD's result), 9 steps in PET-OMat and 10 steps in MACE-MPA-0."]}, "run_times": {"this_calculation": ["The learned potentials MACE-MPA-0, PET-MAD, PET-OMat and PET-OMATPES, relaxation in each, 8 runs: from 16 s (6 atoms) to 48 s (8 atoms) on 4 vCPUs (AMD EPYC), summing to 4.0 min."]}}